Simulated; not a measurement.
{"formula": "LaOSe", "space_group": "Cmce", "property": "electronic permittivity and Born charges", "method": {"name": "HSE06 perturbation theory, with the ions held, on the structure from r²SCAN", "program": "dft", "known_error": "In our tests of HSE06 on 19 crystals without moments, the electronic permittivity was typically 2% from the measured one, and at worst 35% too low."}, "notes": ["The indices and the reflectance, at normal incidence, hold well below the gap and above the vibrations, and the polarisability is by Clausius and Mossotti's relation. A single permittivity is a mean over directions, and the single index and the reflectance follow from the mean electronic permittivity. The principal indices are listed lowest first, and the birefringence is their spread.", "Tensors have x along a and y in the plane of a and b, and a Born tensor is that of the atom at its site's listed position, with a row for each direction of the field.", "The structure's stability wasn't tested in HSE06."], "caution": "Some of these results are doubtful; see the notes after them.", "values": {"electronic_permittivity": 6.16, "refractive_index": 2.48, "principal_refractive_indices": [2.161, 2.625, 2.631], "birefringence": 0.47, "reflectance_below_the_gap": 0.181, "electronic_polarisability_Å3_per_formula_unit": 9.51, "electronic_permittivity_tensor": [[4.67, 0, 0], [0, 6.89, 0], [0, 0, 6.92]], "born_charges_e": [{"site": "La", "mean": 4.22, "tensor": [[4.1, 0, 0], [0, 4.27, 0.38], [0, -0.15, 4.29]]}, {"site": "O", "mean": -2.89, "tensor": [[-2.69, 0, -0.17], [0, -2.98, 0], [-0.19, 0, -2.99]]}, {"site": "Se", "mean": -1.34, "tensor": [[-1.42, 0, 0], [0, -1.29, 0.97], [0, 0.98, -1.3]]}]}, "structure": {"cell": {"a": 13.621, "b": 6.086, "c": 6.082}, "sites": [["La", "8d", 0.1666, 0, 0], ["O", "8e", 0.25, 0.2432, 0.25], ["Se", "8f", 0, 0.1385, 0.6392]], "relaxed_in": "r²SCAN", "starting_structure": "a calculated one, made by putting other elements into a structure from the Materials Project or the Crystallography Open Database and relaxing it with the learned potential PET-OMat"}, "ground_state": {"method": "r²SCAN", "program": "dft", "energy_above_hull_meV_per_atom": 29, "magnetic_order": "none"}, "notes_on_the_results": {"notes": ["Those differ slightly, which adds to the error of any difference between the runs, and can by itself fail a check.", "The field's first k-mesh was too coarse, so HSE06's response is from a finer one.", "Where the gap without exact exchange is narrow or closed, as it is here, HSE06's electronic permittivity can be far off.", "The remaining notes are on the crystal's structure and ground state.", "At its size, the gap in r²SCAN is typically 20 to 40% too narrow, by our tests, and can be under half the real one."]}, "run_times": {"this_property": ["HSE06 single point (12 atoms, 16 k-points): 11 s on 16 vCPUs (Intel Xeon).", "HSE06 DFPT permittivity and Born charges with their ground state (12 atoms, 16 k-points): 13 min on 16 vCPUs (AMD EPYC).", "r²SCAN DFPT permittivity and Born charges with their ground state (12 atoms, 16 k-points): 2.4 min on 4 vCPUs (AMD EPYC).", "r²SCAN DFPT permittivity and Born charges with their ground state (12 atoms, 64 k-points, further k-points of its own for the field's response): 47 s on 16 vCPUs (AMD EPYC).", "HSE06 DFPT permittivity and Born charges with their ground state (12 atoms, 90 k-points, further k-points of its own for the field's response): 2.6 min on 32 vCPUs (AMD EPYC).", "Together these used 5.3 vCPU-hours."]}}